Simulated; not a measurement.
{"formula": "Ba2AgSn", "space_group": "Fm-3m", "property": "relaxed structure and formation energy", "method": {"name": "r²SCAN", "program": "dft", "known_error": "On alloys and other crystals with few anions or none in our tests, it missed measured formation enthalpies by 0.05 eV per atom and volumes by 1.5% on average. Its competing phases and elements may have used any of our builds. Put on one zero, their energies agreed within 0.13 meV per atom in nine of ten, but about one magnetic run in fifty ended in another state."}, "notes": ["A learned potential took the relaxation's first steps, and DFT finished it. No distortion of lower symmetry was looked for, except any that an order of spins or orbitals brings, so the crystal may be unstable against one.", "The values with spin–orbit coupling rest on a further run, with no atom moved. All the others leave it out.", "The hull is built from a list of measured and predicted phases of these elements, in the same method. Most of those were relaxed by a learned potential and then loosely by DFT, which in a few left the potential's cell as it was.", "In our tests the cohesive energies of 22 transition metals missed by 0.4 eV per atom on average, and a compound carries its elements' errors in proportion.", "The states at the Fermi level are averaged over about 0.1 eV.", "The formation energy is relative to bcc Ba, fcc Ag and grey Sn.", "Our list of phases has no other structure of this formula, so none was compared.", "r²SCAN puts grey tin, the reference for Sn, about 0.1 eV per atom too far below white tin, the metal (against the real difference in Mehl et al., arXiv:2010.07168). So a metal's formation energy can be about 0.1 eV too high for each Sn atom, as our fit to measured intermetallics also finds, with a wide scatter. That changes its energy above the hull only where elemental Sn is a competing phase."], "structure": {"cell": {"a": 8.355}, "sites": [["Ba", "8c", 0.25, 0.25, 0.25], ["Ag", "4a", 0, 0, 0], ["Sn", "4b", 0.5, 0.5, 0.5]], "relaxed_in": "r²SCAN", "before_relaxation": {"source": "a calculated one from the Alexandria database", "space_group": "Fm-3m", "cell": {"a": 8.4}, "sites": [["Ba", "8c", 0.25, 0.25, 0.25], ["Ag", "4a", 0, 0, 0], ["Sn", "4b", 0.5, 0.5, 0.5]]}}, "values": {"formation_energy_eV_per_atom": -0.509, "energy_above_hull_meV_per_atom": 101, "cohesive_energy_eV_per_atom": 3.06, "band_gap_eV": 0.0, "states_at_fermi_level_per_eV_per_atom": 0.88, "unenhanced_sommerfeld_coefficient_mJ_per_K2_per_mol_of_atoms": 2.08, "density_g_per_cm3": 5.71, "volume_Å3_per_atom": 36.46, "magnetic_order": "none", "formation_energy_with_spin_orbit_eV_per_atom": -0.511, "band_gap_with_spin_orbit_eV": 0.0, "states_at_fermi_level_with_spin_orbit_per_eV_per_atom": 0.91, "dimensions_of_bonding": 3, "is_polar": false, "nearest_neighbours_Å": {"Ba–Ag": 3.62, "Ba–Sn": 3.62}, "neighbours": {"Ba": "4 Sn at 3.62 Å, 4 Ag at 3.62 Å and 6 Ba at 4.18 Å", "Ag": "8 Ba at 3.62 Å [cube]", "Sn": "8 Ba at 3.62 Å [cube]"}, "lowest_mixture_of_other_formulas": [{"formula": "Ba3Sn2", "space_group": "P4_32_12", "share_of_atoms": 0.625, "formation_energy_eV_per_atom": -0.802, "structure_is_from": "the Materials Project"}, {"formula": "BaAg2", "space_group": "P6/mmm", "share_of_atoms": 0.375, "formation_energy_eV_per_atom": -0.291, "structure_is_from": "the Materials Project"}], "energy_above_that_mixture_meV_per_atom": 101}, "notes_on_the_results": {"notes": ["The BaAg₂ in the mixture lies 7 meV per atom below a measured form, which is in space group Imma (COD 2009180).", "The relaxed crystal is itself among the listed phases, one built by analogy with a form of Ca₂AgSn.", "No lower state came from starting with parallel or opposed spins."]}, "run_times": {"relaxation_and_ground_state": ["The learned potential PET-MAD, first guess at the structure, which DFT may not use (4 atoms): 11 s on 4 vCPUs (Intel Xeon).", "r²SCAN single point, 6 runs: from 5 s (4 atoms, 6×6×6 k-mesh, light settings) to 16 s (8 atoms, 108 k-points, spin-polarised, light settings) on 4 vCPUs (Intel Xeon), summing to 55 s.", "r²SCAN relaxation, 2 runs (4 atoms, 4 steps): 10 s (7×7×7 k-mesh) and 15 s (11×11×11 k-mesh) on 4 vCPUs (Intel Xeon).", "r²SCAN single point with band energies (4 atoms, 7×7×7 k-mesh, bands at 68 k-points): 8 s on 4 vCPUs (AMD EPYC).", "r²SCAN single point with density of states (4 atoms, 1,024 k-points): 11 s on 4 vCPUs (AMD EPYC).", "r²SCAN+SOC single point with density of states (4 atoms, 1,024 k-points): 7 s on 16 vCPUs (Intel Xeon).", "Together these used 9.2 vCPU-minutes."]}}